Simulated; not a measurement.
{"formula": "RhCu2Au", "space_group": "P4/mmm", "property": "orbital make-up of the electronic states", "method": {"name": "r²SCAN, with Löwdin's projections of the states", "program": "our DFT code", "known_error": "In our tests on 61 crystals, our DFT code and VASP agreed within 0.05 eV on a centre and 1 point on a share nine times in ten, but another choice of orbitals often changes a share by 10 to 60% of itself, and typically moves a centre by 0.1 eV, or by 0.3 for an early metal's d and 0.7 for a metal's p."}, "notes": ["Our DFT code projects the states on free atoms' orbitals, made orthogonal by Löwdin's method, and our own script averages over energy, so counts and shares are approximate.", "A shell's centre is the mean energy of the middle 80% of its filled states, over all its element's atoms, and its marks are the means around their 10% and 90% points. Its count includes its share of the bonds, so a formally empty shell has one too.", "Energies are from the Fermi level, and states are counted down to −12 eV. A shell may have gaps between its marks, so its centre is a mean and needn't be a level. Weight in a distant band can pull a mark far out, and the centre too.", "Densities of states are of both spins, and are converged to about 5%, except beside narrow peaks and in dips. Those at the Fermi level are averaged over about 0.1 eV, so beside a steep edge they take in its tail.", "The rest of the states lies in shells that aren't named, such as most elements' outer s, or in no orbital, as between the atoms. Most metals' empty p shells aren't projected on, so their neighbours' counts and shares take in part of that weight.", "These states are calculated without spin–orbit coupling, which would split Au 5d.", "The remaining notes are on the crystal's structure and ground state.", "The magnetic orders were compared without spin–orbit coupling, which is strong on Rh, and can change which is lowest.", "r²SCAN can give a metal moments that are too large, or that the real one lacks, and can choose the wrong order."], "caution": "The crystal's structure or ground state is in some doubt; see the notes after the results.", "structure": {"cell": {"a": 2.766, "c": 7.144}, "sites": [["Rh", "1a", 0, 0, 0], ["Cu", "2h", 0.5, 0.5, 0.238], ["Au", "1b", 0, 0, 0.5]], "relaxed_in": "r²SCAN", "starting_structure": "a calculated one from the Alexandria database"}, "values": {"filled_shells": {"Rh 4d": {"electrons_per_atom": 8.4, "centre_eV": -2.39, "lower_mark_eV": -4.6, "upper_mark_eV": -0.4}, "Cu 3d": {"electrons_per_atom": 9.7, "centre_eV": -2.55, "lower_mark_eV": -4.2, "upper_mark_eV": -1.3}, "Au 5d": {"electrons_per_atom": 9.7, "centre_eV": -4.8, "lower_mark_eV": -6.6, "upper_mark_eV": -2.2}}, "states_at_the_fermi_level_per_eV_per_atom": 0.77, "mean_states_per_eV_per_atom_in_ranges_from_the_fermi_level": {"−1.5 to 0 eV": 1.07, "−0.3 to 0 eV": 0.82, "0 to 0.3 eV": 0.63, "0 to 1.5 eV": 0.37}, "shares_at_the_fermi_level_percent": {"Rh 4d": 62, "Cu 3d": 20, "Au 5d": 2, "the rest": 16}, "states_at_the_fermi_level_per_eV_per_atom_of_its_element": {"Rh 4d": 1.89, "Cu 3d": 0.31, "Au 5d": 0.064}}, "ground_state": {"method": "r²SCAN", "program": "our DFT code", "energy_above_hull_meV_per_atom": 74, "magnetic_order": "antiferromagnetic", "kind_of_order_is_decided_in_this_method": false}, "notes_on_the_results": {"notes": ["Within 1.5 eV of the Fermi level the density of states, per eV and atom and averaged over about 0.1 eV, is highest (1.49) at the lower end of that range. Within 1.5 eV of the Fermi level it is lowest (0.23) at +1.40 eV.", "The remaining notes are on the crystal's structure and ground state.", "The magnetic order is undecided, since the lowest states are too close to rank with confidence."]}, "run_times": {"this_property": ["Our DFT code, r²SCAN single point with density of states (8 atoms, 507 k-points, 2,880-point k-mesh for the density of states, spin-polarised): 20 s on 16 vCPUs (AMD EPYC)."]}}